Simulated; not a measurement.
{"formula": "Ca2TiSnSi2O10", "space_group": "P-1", "property": "point defect", "of": {"defect": "interstitial H"}, "method": {"name": "r²SCAN supercell at one k-point, searched from several starting structures in PBEsol, corrected for its size, and set against HSE06's band edges", "program": "VASP 6.6.1, with our DFT code for the band edges and the permittivity, and pydefect 0.10.1 for the correction"}, "notes": ["Charges from +1 to −1 were calculated, in a supercell of 80 atoms whose images lie 10.1 Å apart. There, at one mean-value k-point, away from Γ, VASP relaxed eleven defect structures with PBEsol, and then, with r²SCAN, the best at each charge that the defect held. A relaxation stops, often at its first step in the second functional, once it is predicted to gain under 4 meV more in the first or 8 meV in the second, and that gain is counted. One that runs out of steps may have up to 50 meV left. The size correction (after Kumagai and Oba) uses a static permittivity of 11 to 21 by axis.", "Only its likeliest places were calculated, so a lower one may have been missed. Only the nearest neighbours are listed, so longer bonds may be left out. In such a compound of Ti, HSE06's gap may be too wide as well as too narrow, and the levels' depths err with it. The edges' error also passes into the formation energies of charged states, and of those with a shallow or localised carrier.", "The remaining notes are on the crystal's structure and ground state.", "In a wide-gap oxide of Ti, V, Nb, Ta, Mo or W, the gap in r²SCAN is typically 0 to 15% below the measured edge of absorption, by our tests."], "values": {"host_band_gap_eV": 5.05, "stable_charges": [1, 0], "further_charges_may_be_stable": true, "transition_levels": [{"charges": "+1/0", "above_valence_band_eV": 3.71, "below_conduction_band_eV": 1.33, "kind": "electron localised at the defect"}], "formation_energy_with_fermi_level_at_valence_band_top_eV": {"+1": -2.44, "0": 1.27, "-1": 6.85}, "formation_energy_with_fermi_level_in_mid_gap_eV": 0.08, "growth_for_these_energies": {"favours_the_defect": "most", "chemical_potentials_from_elements_at_0_K_eV": {"H": -0.71}, "in_equilibrium_with": ["H₂ gas at 1000 K and 1 bar"]}, "unpaired_electrons": {"+1": 0, "0": 1}, "capture_of_a_carrier": {"charge_before": 0, "captures": "hole", "zero_phonon_line_eV": 3.71, "relaxation_energy_eV": 1.04, "mean_phonon_energy_meV": 83, "huang_rhys_factor": 12.6, "classical_barrier_to_nonradiative_capture_eV": 1.72, "emission_peak_if_radiative_eV": 2.67, "emission_width_at_300_K_eV": 0.72}}, "structure": {"cell": {"a": 5.462, "b": 5.534, "c": 7.132, "alpha": 104.47, "beta": 103.35, "gamma": 106.02}, "sites": [["Ca", "2i", 0.3334, 0.6666, 0.2245], ["Ti", "1a", 0, 0, 0], ["Sn", "1b", 0, 0, 0.5], ["Si", "2i", 0.3211, 0.6837, 0.7513], ["O", "2i", 0.0799, 0.9243, 0.2405], ["O", "2i", 0.1001, 0.6843, 0.8735], ["O", "2i", 0.2682, 0.3871, 0.5994], ["O", "2i", 0.3222, 0.8879, 0.6206], ["O", "2i", 0.386, 0.2418, 0.0783]], "relaxed_in": "r²SCAN", "starting_structure": "a calculated one from the Materials Project"}, "ground_state": {"method": "r²SCAN", "program": "our DFT code", "energy_above_hull_meV_per_atom": 1, "magnetic_order": "none"}, "notes_on_the_results": {"notes": ["Aligned by the mean electrostatic potential, HSE06's valence-band top lies 0.78 eV below r²SCAN's, and its conduction-band bottom 0.61 eV above r²SCAN's, whose gap is 3.66 eV with the supercell's settings. These values leave out spin–orbit coupling, which hardly changes the ground state's gap. Unless it is said below, a deep level stays put while those edges move, so its depth changes by that edge's shift.", "At the level (+1/0) the electron is localised on a single Ti (one with 6 O neighbours). Its energy is taken from the orbital that it fills, in the distorted cell with that orbital empty, since r²SCAN would spread it out, and moves with the conduction-band bottom from r²SCAN to HSE06. It isn't known whether the defect can turn negative, since no starting structure put a second electron into the first one's distortion.", "At a charge of +1, it has 1 O at 1.00 Å. At a charge of 0 the defect has the localised electron. 89% of its orbital is on one Ti. The Ti's 6 bonds to O, of 1.77 to 2.08 Å, lengthen by between 0.00 and 0.14 Å. Farther out, one Ca at 4.57 Å moves most, by 0.26 Å inwards.", "At a charge of −1 it or the atoms near it can rearrange, but the best such structure that was found misses being stable by 0.54 eV where it comes nearest: it has 1 Si at 1.53 Å and 1 Ca at 2.32 Å.", "At a charge of 0 the defect can capture a hole from the valence-band top, which frees 3.71 eV. The atoms then move, by 2.9 amu^½ Å in mass-weighted distance, and give 1.04 eV to phonons, so the emission peaks at 2.67 eV. Of that relaxation, 0.40 eV is the correction for the cell's size, mostly for the ions' polarisation beyond it. The motion and its forces are only those within the cell. By the forces that set off that motion, the phonons' mean energy is 83 meV, and so the Huang–Rhys factor is 13. That makes the band 0.69 eV wide at half its height in the cold, and 0.72 eV at 300 K. The two states' parabolas cross 1.7 eV up, which is the classical barrier to capture without light. Any error in HSE06's gap passes into these energies. Stiff modes rule the phonons' mean energy, so the Huang–Rhys factor is a lower bound. The hole is taken from its band's edge, though by this method it first traps itself in this crystal, by 1.06 eV, which would lower the zero-phonon line by as much. In our tests in GaN, this method's emission peaks were 0.15 to 0.9 eV too low.", "By this method an electron also traps itself in the perfect crystal, by 0.92 eV, so no more than the rest of its depth binds it to the defect.", "H₂ is taken as no richer than at 1000 K and 1 bar, and all else is at 0 K. Steam and hydrogen's other gaseous compounds are counted only as solids at 0 K, so in a crystal that hydrogen reduces easily the true formation energy is higher. With the Fermi level less than 2.44 eV above the valence-band top its energy is below zero, so it would form until it had pushed the Fermi level back."], "on_the_method": {"known_error": "This sort of defect wasn't checked systematically, but donors' levels deeper than 0.1 eV were 0.4 eV from measured ones on average, and anion vacancies' 0.6 eV; formation energies were 0.5 eV off for Schottky and Frenkel pairs, nearly all in halides, and a like calculation of neutral oxygen vacancies was 0.8 eV off."}}, "run_times": {"this_property": ["Our DFT code, r²SCAN single point (16 atoms, 60 k-points): 14 s on 4 vCPUs (Intel Xeon).", "Our DFT code, HSE06 single point with band energies (16 atoms, 36 k-points, bands at 6 k-points): 74 s on 16 vCPUs (AMD EPYC).", "Our DFT code, r²SCAN single point with band energies (16 atoms, 120 k-points, bands at 4 k-points): 10 s on 16 vCPUs (AMD EPYC).", "Our DFT code, r²SCAN DFPT Γ-point phonons, permittivity and Born charges with their ground state (16 atoms, 60 k-points, further k-points of its own for the field's response): 32 s on 16 vCPUs (AMD EPYC).", "pydefect, finite-size charge corrections, 15 runs: 2 to 5 s each on 4 vCPUs (AMD EPYC), summing to 42 s.", "Its runs, timed or not, include those on the perfect crystal, and any on an element, but not those behind its hull of competing phases."]}}